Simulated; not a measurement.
{"material": "amorphous Al₀.₈La₀.₂O₁.₀₉N₀.₂₇ on 4H-SiC", "family": "amorphous insulators on GaN and silicon carbide", "design": {"channel": "4H-SiC", "host": "Al", "guest": "La", "share": 0.2, "nitrogen": 0.2}, "what": "one cell of amorphous Al₀.₈La₀.₂O₁.₀₉N₀.₂₇", "formula": "Al40La10N14O54", "method": "Quenched from the melt with the learned potential PET-MAD, which also gave the vibrations, and relaxed with its cell in r²SCAN (our DFT code). The gap with vibrations is from one snapshot, so its difference from the gap at rest is noisy. A gap is at Γ. It passes over one filled level for every 20 anions, and up to as many empty ones that are spread over fewer than ten atoms. Our DFT code is version 0.2.0, and VASP is version 6.6.1, in our patched build r10. PET-MAD gives forces in two ways, as the gradient of its energy and by a quicker direct prediction, which needn't agree with it. This cell was quenched with the gradient, and the glasses in the method's own check against measurements with the direct forces. The optical permittivity is from r²SCAN in VASP.", "check_against_measurements": {"summary": "Barriers for holes were compared with 18 photoemission values from three groups, mostly of simple oxides on GaN. A change of insulator within one group's values was 0.63 eV off, against 1.03 eV for predicting no change, but among the metal oxides alone it was hardly better than predicting no change. Barriers for electrons failed the same check (1.6 eV off, no better than no change), and oxynitrides, the interface's own dipole and the other properties are unchecked.", "properties": {"barrier for holes": {"bar": "missed, with an error in a change of 0.63 eV, where 0.5 was allowed and predicting no change gives 1.03", "least_change_taken_as_resolved": "0.65 eV"}}, "failed": {"barrier for electrons": "an error in a change of 1.63 eV, against a bar of 0.50 and 1.60 for predicting no change"}}, "known_limit": "Against 12 measured cases on GaN and SiC, ten of this method's conduction edges were within about 0.8 eV, as often high as low. MgO's was about 3 eV too low, and that of an oxide of Al and Ti 1.5 eV too high. So a change in the barrier for electrons between insulators was no better than predicting none.", "caveats": ["By our own rule, a cell is partly crystallised if its cations' strongest Bragg peak is over half a perfect crystal's. Glassy ones have 0.15 to 0.4 of it, and some lie between.", "The hybrid's gaps of these glasses can miss those of real films by about 2 eV either way. Silica's is 9.9 eV against a measured 8.9 (Afanas'ev and Stesmans, 2000), and MgO's barriers on GaN are 2.3 eV for holes and 0.1 for electrons, against a measured 1.2 and 2.8 (Supardan and colleagues, 2019)."], "quench_ps": 13.8, "partly_crystallised": false, "density_g_cm3": 3.696, "optical_permittivity_zz": 3.245, "gap_ev": {"r2scan": 3.252, "hse06": 4.128, "dielectric_dependent_pbe0": 5.335, "dielectric_dependent_pbe0_with_vibrations": 5.284}, "cations": {"Al": {"anions_around": 4.05, "median_bond_angstrom": 1.801}, "La": {"anions_around": 6.6, "median_bond_angstrom": 2.482}}, "largest_force_left_ev_angstrom": 0.035, "structure_from_learned_potential": {"lattice_angstrom": [[11.674, 0.0, 0.0], [0.0, 11.674, 0.0], [0.0, 0.0, 11.674]], "sites_fractional": [["N", 0.7267, 0.8216, 0.4559], ["O", 0.1754, 0.7146, 0.7263], ["N", 0.3875, 0.832, 0.6473], ["O", 0.758, 0.7652, 0.1922], ["O", 0.5645, 0.9541, 0.0998], ["O", 0.0208, 0.005, 0.4617], ["O", 0.1889, 0.5312, 0.199], ["Al", 0.7248, 0.2543, 0.4289], ["La", 0.6735, 0.828, 0.9649], ["La", 0.459, 0.4746, 0.0245], ["O", 0.3207, 0.588, 0.5304], ["N", 0.1847, 0.9684, 0.7666], ["O", 0.3948, 0.1649, 0.5326], ["N", 0.3088, 0.9879, 0.0267], ["Al", 0.1223, 0.3278, 0.7383], ["O", 0.3543, 0.1557, 0.2045], ["Al", 0.5175, 0.9082, 0.7168], ["Al", 0.7112, 0.627, 0.1766], ["La", 0.4707, 0.474, 0.4368], ["La", 0.0282, 0.5816, 0.3259], ["O", 0.1525, 0.1935, 0.1001], ["Al", 0.75, 0.4564, 0.3227], ["Al", 0.0434, 0.854, 0.4663], ["Al", 0.9097, 0.4802, 0.0578], ["Al", 0.926, 0.279, 0.3327], ["La", 0.9688, 0.1144, 0.6123], ["Al", 0.4098, 0.6791, 0.6126], ["O", 0.7412, 0.6036, 0.5683], ["O", 0.9793, 0.1127, 0.9376], ["Al", 0.2454, 0.0791, 0.1382], ["Al", 0.4736, 0.2361, 0.1466], ["Al", 0.6839, 0.5613, 0.9067], ["O", 0.2951, 0.8048, 0.9009], ["O", 0.153, 0.2396, 0.8595], ["La", 0.3697, 0.9672, 0.4631], ["La", 0.806, 0.7532, 0.6741], ["Al", 0.7754, 0.9932, 0.7625], ["O", 0.5864, 0.1594, 0.2182], ["N", 0.8261, 0.5022, 0.9202], ["O", 0.3839, 0.6067, 0.7563], ["Al", 0.5337, 0.1466, 0.5937], ["N", 0.5575, 0.2271, 0.7344], ["Al", 0.665, 0.6766, 0.46], ["N", 0.7554, 0.9912, 0.2954], ["N", 0.0179, 0.5833, 0.0195], ["Al", 0.5846, 0.3932, 0.7248], ["O", 0.0353, 0.3727, 0.3044], ["O", 0.3857, 0.3599, 0.8584], ["O", 0.5318, 0.9601, 0.3538], ["Al", 0.4694, 0.018, 0.0034], ["Al", 0.4458, 0.2187, 0.8515], ["Al", 0.2262, 0.8515, 0.6645], ["Al", 0.0673, 0.2259, 0.9839], ["O", 0.5809, 0.4656, 0.8563], ["N", 0.1579, 0.2108, 0.6374], ["O", 0.8811, 0.768, 0.898], ["O", 0.7318, 0.369, 0.6996], ["Al", 0.2114, 0.4882, 0.5476], ["O", 0.2737, 0.3736, 0.4654], ["O", 0.5238, 0.6578, 0.512], ["Al", 0.0606, 0.6554, 0.6413], ["Al", 0.0578, 0.8671, 0.1995], ["O", 0.8156, 0.5135, 0.1764], ["O", 0.8667, 0.5067, 0.3983], ["O", 0.537, 0.9944, 0.5887], ["O", 0.9627, 0.3379, 0.0036], ["Al", 0.8138, 0.8382, 0.317], ["Al", 0.7122, 0.2301, 0.7536], ["O", 0.2683, 0.5884, 0.9663], ["O", 0.4733, 0.1727, 0.9965], ["O", 0.7776, 0.1196, 0.6854], ["O", 0.4701, 0.4315, 0.6371], ["O", 0.9898, 0.772, 0.5784], ["Al", 0.2075, 0.1254, 0.7608], ["O", 0.6005, 0.3354, 0.0918], ["Al", 0.6594, 0.9695, 0.4422], ["O", 0.4097, 0.3749, 0.1885], ["Al", 0.2655, 0.8412, 0.0421], ["O", 0.3482, 0.1157, 0.8057], ["O", 0.8747, 0.2555, 0.4815], ["Al", 0.3642, 0.4556, 0.744], ["O", 0.7981, 0.1469, 0.1064], ["O", 0.6728, 0.6871, 0.8302], ["O", 0.6479, 0.1379, 0.4839], ["La", 0.8764, 0.4596, 0.5853], ["O", 0.6712, 0.8932, 0.7322], ["Al", 0.0889, 0.073, 0.3458], ["O", 0.6281, 0.6101, 0.0488], ["N", 0.4862, 0.9425, 0.8662], ["Al", 0.6982, 0.2489, 0.1642], ["O", 0.2195, 0.4396, 0.699], ["Al", 0.9325, 0.6239, 0.8943], ["O", 0.9734, 0.3474, 0.7513], ["O", 0.9582, 0.6089, 0.743], ["N", 0.7779, 0.3024, 0.2846], ["N", 0.0722, 0.5454, 0.5299], ["O", 0.9702, 0.141, 0.2808], ["O", 0.7841, 0.2464, 0.8845], ["O", 0.6536, 0.5849, 0.319], ["Al", 0.158, 0.6148, 0.0747], ["Al", 0.8804, 0.3653, 0.8702], ["Al", 0.8338, 0.1294, 0.9645], ["Al", 0.2569, 0.2294, 0.5164], ["O", 0.9534, 0.952, 0.1237], ["Al", 0.2746, 0.671, 0.8396], ["O", 0.6529, 0.3878, 0.4446], ["N", 0.9805, 0.8089, 0.3263], ["La", 0.0096, 0.9125, 0.9074], ["O", 0.1916, 0.8643, 0.5151], ["O", 0.1597, 0.9885, 0.2401], ["La", 0.219, 0.3334, 0.246], ["Al", 0.3245, 0.9587, 0.8565], ["Al", 0.8694, 0.051, 0.2052], ["O", 0.9138, 0.949, 0.7281], ["N", 0.1512, 0.7742, 0.112], ["Al", 0.6083, 0.0101, 0.2312], ["O", 0.7742, 0.0041, 0.912], ["O", 0.1966, 0.1597, 0.3974]]}, "structure_after_r2scan": {"lattice_angstrom": [[11.739, 0.104, 0.101], [0.104, 11.959, -0.054], [0.101, -0.054, 11.294]], "sites_fractional": [["N", 0.7257, 0.8033, 0.4531], ["O", 0.1805, 0.7185, 0.7259], ["N", 0.3934, 0.831, 0.638], ["O", 0.7611, 0.7624, 0.182], ["O", 0.571, 0.9593, 0.0976], ["O", 0.0221, 0.0053, 0.4651], ["O", 0.1936, 0.5354, 0.2012], ["Al", 0.7222, 0.2767, 0.4388], ["La", 0.6811, 0.828, 0.9683], ["La", 0.463, 0.4729, 0.0325], ["O", 0.322, 0.5828, 0.5245], ["N", 0.1906, 0.9702, 0.7672], ["O", 0.3824, 0.1511, 0.5383], ["N", 0.3133, 0.9864, 0.0312], ["Al", 0.1227, 0.3276, 0.7426], ["O", 0.3517, 0.1574, 0.2115], ["Al", 0.5233, 0.9067, 0.7078], ["Al", 0.7116, 0.6278, 0.1738], ["La", 0.4721, 0.4678, 0.4286], ["La", 0.0291, 0.5876, 0.3243], ["O", 0.148, 0.189, 0.107], ["Al", 0.7545, 0.4633, 0.32], ["Al", 0.0456, 0.8574, 0.467], ["Al", 0.9129, 0.4768, 0.0588], ["Al", 0.9222, 0.2804, 0.327], ["La", 0.9656, 0.1252, 0.6135], ["Al", 0.4096, 0.676, 0.6061], ["O", 0.742, 0.6019, 0.5818], ["O", 0.9782, 0.1133, 0.9357], ["Al", 0.2466, 0.0805, 0.1426], ["Al", 0.4717, 0.2348, 0.1548], ["Al", 0.6844, 0.5617, 0.9032], ["O", 0.3081, 0.807, 0.8987], ["O", 0.1526, 0.2419, 0.8666], ["La", 0.365, 0.9682, 0.4544], ["La", 0.8127, 0.7513, 0.6729], ["Al", 0.7748, 0.9914, 0.7552], ["O", 0.5858, 0.1595, 0.2249], ["N", 0.8281, 0.5021, 0.9171], ["O", 0.3847, 0.6048, 0.7512], ["Al", 0.5258, 0.1494, 0.5933], ["N", 0.5528, 0.2272, 0.7396], ["Al", 0.667, 0.6624, 0.4632], ["N", 0.7522, 0.983, 0.3041], ["N", 0.0189, 0.5793, 0.0254], ["Al", 0.5832, 0.388, 0.7218], ["O", 0.026, 0.374, 0.2894], ["O", 0.3854, 0.3629, 0.8678], ["O", 0.5294, 0.9485, 0.3471], ["Al", 0.4725, 0.0201, 0.0023], ["Al", 0.4404, 0.2212, 0.857], ["Al", 0.2311, 0.852, 0.6626], ["Al", 0.0616, 0.2233, 0.9897], ["O", 0.5818, 0.4692, 0.8527], ["N", 0.1548, 0.2102, 0.6401], ["O", 0.8886, 0.7663, 0.8996], ["O", 0.7306, 0.3597, 0.696], ["Al", 0.2152, 0.4845, 0.5462], ["O", 0.2741, 0.3671, 0.4639], ["O", 0.5253, 0.6464, 0.5098], ["Al", 0.0683, 0.6547, 0.64], ["Al", 0.0568, 0.8685, 0.1977], ["O", 0.8129, 0.5144, 0.1735], ["O", 0.8671, 0.5191, 0.3976], ["O", 0.5514, 0.9956, 0.5748], ["O", 0.9576, 0.3353, 0.0068], ["Al", 0.8151, 0.8311, 0.3139], ["Al", 0.7068, 0.2251, 0.752], ["O", 0.2722, 0.5931, 0.9659], ["O", 0.4704, 0.1713, 0.0024], ["O", 0.7703, 0.115, 0.6788], ["O", 0.4667, 0.4232, 0.6358], ["O", 0.9983, 0.7702, 0.5789], ["Al", 0.2065, 0.1261, 0.7644], ["O", 0.5966, 0.3308, 0.0925], ["Al", 0.6502, 0.938, 0.4429], ["O", 0.4122, 0.3728, 0.2054], ["Al", 0.2675, 0.8441, 0.0421], ["O", 0.3452, 0.1196, 0.8111], ["O", 0.8744, 0.2659, 0.4835], ["Al", 0.3634, 0.4559, 0.7481], ["O", 0.7927, 0.1411, 0.1114], ["O", 0.6794, 0.6889, 0.833], ["O", 0.6234, 0.1867, 0.4872], ["La", 0.8794, 0.4634, 0.5894], ["O", 0.6762, 0.8901, 0.7253], ["Al", 0.0837, 0.0758, 0.3448], ["O", 0.6243, 0.6081, 0.0493], ["N", 0.4893, 0.9492, 0.8588], ["Al", 0.6949, 0.2482, 0.1677], ["O", 0.2204, 0.4361, 0.7022], ["Al", 0.9352, 0.622, 0.8973], ["O", 0.973, 0.344, 0.7504], ["O", 0.9652, 0.6081, 0.7424], ["N", 0.7752, 0.3096, 0.2842], ["N", 0.0775, 0.544, 0.527], ["O", 0.9613, 0.1397, 0.2843], ["O", 0.7832, 0.2424, 0.8845], ["O", 0.6538, 0.5871, 0.3152], ["Al", 0.1589, 0.6167, 0.0738], ["Al", 0.8742, 0.3615, 0.8699], ["Al", 0.8322, 0.1259, 0.9642], ["Al", 0.2525, 0.2269, 0.515], ["O", 0.9514, 0.953, 0.1245], ["Al", 0.2816, 0.6759, 0.8394], ["O", 0.6633, 0.4137, 0.4495], ["N", 0.9795, 0.8103, 0.3261], ["La", 0.009, 0.9134, 0.9017], ["O", 0.1944, 0.8646, 0.5094], ["O", 0.1582, 0.9876, 0.2411], ["La", 0.2144, 0.3362, 0.2458], ["Al", 0.3298, 0.9616, 0.8551], ["Al", 0.8644, 0.0476, 0.2119], ["O", 0.9155, 0.9526, 0.7205], ["N", 0.1503, 0.7761, 0.1057], ["Al", 0.6108, 0.0139, 0.2337], ["O", 0.7759, 0.0028, 0.9099], ["O", 0.1836, 0.1681, 0.393]]}, "run_times": ["r²SCAN and HSE06 on the channel's crystal in our DFT code (8 atoms): 8 s on 16 vCPUs (Intel Xeon).", "melt and quench of the insulator on the channel with PET-MAD, 10 runs (290 atoms): 1,246 to 1,820 s each on 16 vCPUs (AMD EPYC).", "r²SCAN relaxation of the stack in our DFT code, 10 runs (386 atoms): 142 to 426 s each on 16 vCPUs (AMD EPYC, Intel Xeon).", "melt, quench and vibrations of the glass with PET-MAD, on its energy's gradient, 6 runs (118 atoms): 2,925 to 10,818 s each on 4 vCPUs (AMD EPYC).", "r²SCAN relaxation of the glass in our DFT code, 6 runs (118 atoms): 113 to 396 s each on 16 vCPUs (AMD EPYC, Intel Xeon).", "levels of the glass in our DFT code, once with HSE06 and twice with dielectric-dependent PBE0, 6 runs (118 atoms): 225 to 606 s each on 16 vCPUs (AMD EPYC, Intel Xeon)."]}